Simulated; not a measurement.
{"formula": "Rb2Pr2PaSe6", "space_group": "C2/m", "property": "magnetic ground state among collinear orders", "method": {"name": "r²SCAN+rVV10", "program": "our DFT code", "known_error": "On compounds of Ce, Yb and the actinides in our tests, it told rightly whether a magnet has a net moment or is an antiferromagnet in 29 of 41, and gave moments to 30 of 43 that have no magnetic order. Its competing phases and elements may have used any of our builds. Put on one zero, their energies agreed within 0.13 meV per atom in nine of ten, but about one magnetic run in fifty ended in another state."}, "notes": ["The moments are spins alone, and a site's is that within a sphere whose radius is about 0.4 of its atom's shortest bond.", "The values with spin–orbit coupling rest on a further run, with no atom moved and the spins started along c. All the others leave it out. That run, and the one without it on the same k-points, are VASP's in r²SCAN, since our DFT code can't add it with our PAW files that hold 4f electrons in the core. VASP's hold them there too.", "Few compounds of Pa have been made, so a missing competing phase is likelier than usual.", "Pr is calculated as trivalent, with its 4f electrons held in the core, so their moment and levels are left out. Its PAW file is pslibrary's, regenerated with an added f projector that was set by agreement with VASP.", "A partly filled 5f shell has several states in r²SCAN, and a calculation can end in one that is up to 0.1 eV per atom above the lowest, with another gap and another ranking of the magnetic orders.", "The moments on protactinium are the spins alone, without the orbital moment, which opposes the spin and is usually as large or larger. The real moments on protactinium, and their order, may be quite different, or they may vanish.", "r²SCAN puts the filled 5f levels of protactinium too high and the empty ones too low, so the real gap may be much wider than r²SCAN's.", "The ground state's values with spin–orbit coupling are our DFT code's without it, plus the changes that VASP finds in r²SCAN, since our DFT code can't add it with our PAW files that hold 4f electrons in the core."], "caution": "Some of these results are doubtful; see the notes after them.", "structure": {"cell": {"a": 7.459, "b": 12.849, "c": 8.41, "beta": 107.5}, "sites": [["Rb", "4g", 0, 0.1701, 0], ["Pr", "4h", 0, 0.3338, 0.5], ["Pa", "2c", 0, 0, 0.5], ["Se", "4i", 0.2525, 0, 0.3011], ["Se", "8j", 0.2284, 0.1612, 0.6993]], "relaxed_in": "r²SCAN+rVV10", "starting_structure": "a calculated one from the Alexandria database"}, "values": {"magnetic_order_without_4f_moments": "ferromagnetic", "kind_of_order_is_decided_in_this_method": false, "net_moment_without_4f_moments_μB_per_formula_unit": 1.0, "magnetisation_without_4f_moments_T": 0.03, "site_moments_without_4f_moments_μB": {"Pa": 0.96}, "with_spin_orbit": {"sizes_of_spin_moments_without_4f_moments_μB": {"Pa": 0.93}, "net_spin_moment_without_4f_moments_μB_per_formula_unit": 0.95}, "without_it_on_the_same_k_points": {"sizes_of_spin_moments_without_4f_moments_μB": {"Pa": 0.97}, "net_spin_moment_without_4f_moments_μB_per_formula_unit": 1.0}, "list_of_orders": [{"order": "parallel spins", "energy_meV_per_magnetic_atom": 0}, {"order": "spins opposed in none of the Pa–Pa pairs at 7.43 Å and all at 8.41 Å", "energy_meV_per_magnetic_atom": 0.0}, {"order": "spins opposed in half of the Pa–Pa pairs at 7.43 Å and none at 8.41 Å", "energy_meV_per_magnetic_atom": 1.8}, {"order": "spins opposed in half of the Pa–Pa pairs at 7.43 Å and all at 8.41 Å", "energy_meV_per_magnetic_atom": 1.8}, {"order": "spins opposed in all of the Pa–Pa pairs at 7.43 Å and none at 8.41 Å", "energy_meV_per_magnetic_atom": 2.0}]}, "ground_state": {"method": "r²SCAN+rVV10", "program": "our DFT code", "energy_above_hull_meV_per_atom": 20}, "notes_on_the_results": {"notes": ["By their coarse meshes of k-points, the list's energies can be several meV off.", "The magnetic order is undecided, since the lowest states are too close to rank with confidence. One of them has opposed spins and no net moment, and the values are for another.", "This is the lowest state found from seven collinear starts. The list's distances and energies, per Pa, are from rougher runs with fewer k-points, on the structure relaxed from parallel spins. With the full k-points, and relaxed only where that promised a gain, the best other state lies within 0.1 meV per Pa of it. In the rougher runs, an opposed order at +1.8 meV per Pa has a gap in r²SCAN+rVV10 that is 0.05 eV wider than parallel spins'. The list leaves out further states, from +2.1 up."]}}